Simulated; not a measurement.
{"formula": "MnScInS3", "space_group": "Cmcm", "property": "dielectric response", "method": {"name": "r²SCAN finite displacements for the vibrations and the Born charges, by forces and Berry phases, and HSE06 perturbation theory for the electronic permittivity, at 0 K, in its magnetic order and averaged over that order's domains", "program": "dft", "known_error": "In our tests of this method on magnetic insulators in which HSE06 gave a value, most of them with a U, the electronic permittivity was typically 5% from the measured one (12 crystals, whose mean errors reached 10%), and the static one typically 7% (15, many measured at room temperature, whose mean errors reached 21%)."}, "notes": ["Perturbation theory here doesn't take r²SCAN with spin, so the electronic permittivity is HSE06's, on the same structure.", "The indices and the reflectance, at normal incidence, hold well below the gap and above the vibrations, and the polarisability is by Clausius and Mossotti's relation. A single permittivity is a mean over directions, and the single index and the reflectance follow from the mean electronic permittivity. The principal indices are listed lowest first, and the birefringence is their spread.", "Tensors have x along a and y in the plane of a and b, and a Born tensor is that of the atom at its site's listed position, with a row for each direction of the field. An element's sites are numbered in the structure's order.", "The listed frequencies are harmonic, at Γ and transverse, with each degenerate set given once, and a negative one is imaginary. Stability away from Γ wasn't calculated.", "The remaining notes are on the crystal's structure and ground state.", "r²SCAN can choose the wrong magnetic order, or give one to a crystal that really has none."], "caution": "Some of these results are doubtful; see the notes after them.", "structure": {"cell": {"a": 3.764, "b": 13.744, "c": 10.255}, "sites": [["Mn", "4c", 0, 0.4275, 0.25], ["Sc", "4a", 0, 0, 0], ["In", "4c", 0, 0.7163, 0.25], ["S", "4c", 0, 0.0414, 0.25], ["S", "8f", 0, 0.373, 0.0347]], "relaxed_in": "r²SCAN", "starting_structure": "a calculated one from the Alexandria database"}, "values": {"static_permittivity": null, "electronic_permittivity": 7.96, "ionic_permittivity": null, "refractive_index": 2.82, "principal_refractive_indices": [2.803, 2.823, 2.84], "birefringence": 0.037, "reflectance_below_the_gap": 0.227, "electronic_polarisability_Å3_per_formula_unit": 22.1, "static_permittivity_tensor": null, "electronic_permittivity_tensor": [[7.97, 0, 0], [0, 8.07, 0], [0, 0, 7.86]], "born_charges_e": [{"site": "Mn", "mean": 1.84, "tensor": [[1.74, 0, 0], [0, 1.62, 0], [0, 0, 2.15]]}, {"site": "Sc", "mean": 3.87, "tensor": [[4.61, 0, 0], [0, 2.73, 0.13], [0, -0.7, 4.28]]}, {"site": "In", "mean": 2.5, "tensor": [[1.86, 0, 0], [0, 2.87, 0], [0, 0, 2.79]]}, {"site": "S1", "mean": -2.82, "tensor": [[-2.59, 0, 0], [0, -2.58, 0], [0, 0, -3.27]]}, {"site": "S2", "mean": -2.7, "tensor": [[-2.81, 0, 0], [0, -2.32, 0.26], [0, 0.23, -2.97]]}], "infrared_active_frequencies_cm-1": [-41, 41, 68, 86, 106, 127, 182, 202, 216, 241, 248, 254, 275, 297, 329, 357], "permittivity_that_each_adds": null, "other_optical_frequencies_cm-1": [32, 34, 35, 88, 97, 98, 128, 197, 197, 216, 228, 234, 245, 252, 298, 300, 348], "highest_polar_longitudinal_frequency_cm-1": 384}, "ground_state": {"method": "r²SCAN", "program": "dft", "energy_above_hull_meV_per_atom": 93, "magnetic_order": "antiferromagnetic"}, "notes_on_the_results": {"notes": ["The static permittivity is too unsure to count as a result. A vibration at Γ is imaginary, at 41i cm⁻¹, so in r²SCAN the crystal would distort, unless zero-point motion or heat holds it. The ions' response holds only at a minimum. Moving the atoms along the vibration at 41i cm⁻¹ would lower the space group to Cmc2_1. From the electrons and the real vibrations alone, the static permittivity would be 27.0 along a, 27.4 along b and 16.0 along c, with a mean of 23.5. That leaves out a polar vibration that came out imaginary or at zero, so a real crystal's value may be far higher for a field along that vibration's dipole.", "The lowest optical vibration's kinetic energy is 60% In and 22% S, and the highest one's 50% S, 36% Mn and 14% Sc.", "By site, the lowest vibration's kinetic energy is 60% In and 18% S2.", "Where the gap without exact exchange is narrow or closed, as it is here, HSE06's electronic permittivity can be far off.", "The structure's symmetry forbids piezoelectricity.", "For comparison, the crystal was relaxed again and calculated wholly in PBEsol, with a U of 3.9 eV on Mn. Its volume there is 4.2% smaller. Its gap on the k-mesh is then 0.88 eV. That gives a mean electronic permittivity of 10.92 and no firm static one, with the lowest vibration at 31i cm⁻¹. That relaxation, and any run in PBEsol with phonons or Berry phases, count in this record's times, but not in its values.", "The remaining notes are on the crystal's structure and ground state.", "Without a U, the gap in r²SCAN of a compound with moments on an open d shell can be several times too narrow."]}, "run_times": {"this_property": ["r²SCAN finite-difference Γ-point phonons with their ground state (24 atoms, 48 k-points, spin-polarised): 34 min on 16 vCPUs (Intel Xeon).", "r²SCAN single point with Berry-phase polarisation, 22 runs (24 atoms, 120 k-points, spin-polarised): 53 s to 3.2 min each on 16 vCPUs, summing to 46 min.", "HSE06 single point (24 atoms, 20 k-points, spin-polarised): 4.4 min on 16 vCPUs (Intel Xeon).", "HSE06 DFPT permittivity and Born charges with their ground state (24 atoms, 20 k-points, further k-points of its own for the field's response, spin-polarised): 53 min on 32 vCPUs (Intel Xeon).", "PBEsol+U single point (24 atoms, 20 k-points, spin-polarised): 57 s on 4 vCPUs (Intel Xeon).", "PBEsol+U relaxation, 2 runs (24 atoms, spin-polarised): 40 s (90 k-points, 2 steps) and 95 s (20 k-points, 8 steps) on 16 vCPUs (Intel Xeon).", "PBEsol+U single point with band energies, 3 runs (24 atoms, 90 k-points, spin-polarised): from 27 s (bands at 9 k-points) to 81 s (bands at 96 k-points) on 16 vCPUs (Intel Xeon), summing to 2.6 min.", "PBEsol+U DFPT Γ-point phonons, permittivity and Born charges with their ground state (24 atoms, 48 k-points, further k-points of its own for the field's response, spin-polarised): 11 min on 16 vCPUs (Intel Xeon).", "PBEsol+U DFPT Γ-point phonons with their ground state (24 atoms, 180 k-points, spin-polarised): 26 min on 16 vCPUs (Intel Xeon).", "Together these used 62 vCPU-hours."]}}